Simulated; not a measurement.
{"series": "Core levels of the products of the adsorption of AcOH on hydroxylated crystalline oxides", "what_changes": "the oxide", "about": "These values are gathered from the members' own records, and the series may have further members that aren't given here. A pair of members is compared in the methods that have both. The methods disagree on it if two put it in opposite orders, each by more than any stated margin, and it's otherwise too close to tell if one is within that margin. Signs are counted likewise. A percentage is null where the mean size is within the margin. Agreement between methods doesn't show that they're right.", "quantities": [{"quantity": "O 1s binding energy from the clean face's vacuum level, in eV", "methods_and_checks": ["Plane-wave PAW DFT in VASP 6.6.1, as the difference of total energies with and without a core hole, corrected on a surface for the hole's periodic images. Each functional takes the same structure, which r²SCAN+rVV10 in our DFT code relaxed, mostly from a learned potential's proposal. Each element's binding energies are tied to one measured line, so the functionals' agreement on their size shows little, and it's their changes between members that test them. The runs have a frozen core, and on our test molecules r²SCAN's 2p shifts of Al, Si, P and S were on average 6 to 7% larger than all-electron PySCF's, by up to 0.6 eV, and some metals' were off by as large a share or more. A small shift whose initial- and final-state parts nearly cancel can be off by a larger one. A member with unlike atoms of an element gives the sort that its note names. Unless the quantity names an element, that atom can be of another element from one member to the next, as the one that binds comes first. Outside metals each face has its own zero, its vacuum level, so a change of binding energy between faces includes that of their potentials, and spectra wouldn't show it as it stands. Members can differ in their site and coverage, and their own records have the known errors."], "members": [{"member": "hydroxylated wurtzite ZnO(0001), with 5.6 bridging OH per nm²", "note": "1s of O in C2H3O2, bonded to C, and to Zn of the surface; its own record has a doubt", "r²SCAN": 535.18, "HSE06": 535.13, "PBEsol": 535.23}, {"member": "hydroxylated bixbyite Y₂O₃(111), with 3.1 bridging OH per nm²", "note": "1s of O in C2H3O2, bonded to C, and to 2 Y of the surface; its sort is unchecked against measurements", "r²SCAN": 535.88, "HSE06": 535.83, "PBEsol": 535.92}, {"member": "hydroxylated monoclinic ZrO₂(-111), with 4.5 bridging OH per nm²", "note": "1s of O in C2H3O2, bonded to C, and to Zr of the surface; its sort is unchecked against measurements", "r²SCAN": 536.42, "HSE06": 536.39, "PBEsol": 536.47}, {"member": "hydroxylated bixbyite In₂O₃(111), with 3.4 bridging OH per nm²", "note": "1s of O in C2H3O2, bonded to C, and to In of the surface; the mean of 1 at 536.17 and 1 at 536.38 in r²SCAN", "r²SCAN": 536.27, "HSE06": 536.23, "PBEsol": 536.29}, {"member": "hydroxylated hexagonal La₂O₃(0001), with 10.0 OH per nm²", "note": "1s of O in C2H3O2, bonded to C, and to La of the surface; its own record has a doubt; its sort is unchecked against measurements. Its energy was slow to settle, as La₂O₃'s is without a hole too.", "r²SCAN": 535.35, "HSE06": 535.31, "PBEsol": 535.43}, {"member": "hydroxylated monoclinic HfO₂(-111), with 2.3 terminal OH and 2.3 bridging OH per nm²", "note": "1s of O in C2H3O2, bonded to C, and to Hf of the surface; its sort is unchecked against measurements", "r²SCAN": 537.22, "HSE06": 537.21, "PBEsol": 537.24}], "agreement": {"margin": 0.1, "all methods": {"on_each_member's_sign": {"agree": 6, "disagree": 0}, "on_each_pair's_order": {"agree": 15, "disagree": 0}}, "HSE06 against r²SCAN": {"on_each_member's_sign": {"agree": 6, "disagree": 0}, "on_each_pair's_order": {"agree": 15, "disagree": 0}, "mean_difference": -0.0367, "mean_absolute_difference_as_percent_of_the_mean_size": 0.0, "mean_absolute_difference_in_changes_between_members_as_percent_of_their_mean_size": 1.9}, "PBEsol against r²SCAN": {"on_each_member's_sign": {"agree": 6, "disagree": 0}, "on_each_pair's_order": {"agree": 15, "disagree": 0}, "mean_difference": 0.0433, "mean_absolute_difference_as_percent_of_the_mean_size": 0.0, "mean_absolute_difference_in_changes_between_members_as_percent_of_their_mean_size": 2.9}}}, {"quantity": "shift from free AcOH's O bonded to C, in eV", "methods_and_checks": ["Plane-wave PAW DFT in VASP 6.6.1, as the difference of total energies with and without a core hole, corrected on a surface for the hole's periodic images. Each functional takes the same structure, which r²SCAN+rVV10 in our DFT code relaxed, mostly from a learned potential's proposal. Each element's binding energies are tied to one measured line, so the functionals' agreement on their size shows little, and it's their changes between members that test them. The runs have a frozen core, and on our test molecules r²SCAN's 2p shifts of Al, Si, P and S were on average 6 to 7% larger than all-electron PySCF's, by up to 0.6 eV, and some metals' were off by as large a share or more. A small shift whose initial- and final-state parts nearly cancel can be off by a larger one. A member with unlike atoms of an element gives the sort that its note names. Unless the quantity names an element, that atom can be of another element from one member to the next, as the one that binds comes first. Outside metals each face has its own zero, its vacuum level, so a change of binding energy between faces includes that of their potentials, and spectra wouldn't show it as it stands. Members can differ in their site and coverage, and their own records have the known errors."], "members": [{"member": "hydroxylated wurtzite ZnO(0001), with 5.6 bridging OH per nm²", "note": "1s of O in C2H3O2, bonded to C, and to Zn of the surface; counted from free AcOH's O bonded to C; its own record has a doubt", "r²SCAN": -3.01, "HSE06": -3.07, "PBEsol": -3.03}, {"member": "hydroxylated bixbyite Y₂O₃(111), with 3.1 bridging OH per nm²", "note": "1s of O in C2H3O2, bonded to C, and to 2 Y of the surface; counted from free AcOH's O bonded to C; its sort is unchecked against measurements", "r²SCAN": -2.3, "HSE06": -2.37, "PBEsol": -2.34}, {"member": "hydroxylated monoclinic ZrO₂(-111), with 4.5 bridging OH per nm²", "note": "1s of O in C2H3O2, bonded to C, and to Zr of the surface; counted from free AcOH's O bonded to C; its sort is unchecked against measurements", "r²SCAN": -1.77, "HSE06": -1.8, "PBEsol": -1.79}, {"member": "hydroxylated bixbyite In₂O₃(111), with 3.4 bridging OH per nm²", "note": "1s of O in C2H3O2, bonded to C, and to In of the surface; the mean of 1 at -2.02 and 1 at -1.80 in r²SCAN; counted from free AcOH's O bonded to C", "r²SCAN": -1.91, "HSE06": -1.97, "PBEsol": -1.97}, {"member": "hydroxylated hexagonal La₂O₃(0001), with 10.0 OH per nm²", "note": "1s of O in C2H3O2, bonded to C, and to La of the surface; counted from free AcOH's O bonded to C; its own record has a doubt; its sort is unchecked against measurements. Its energy was slow to settle, as La₂O₃'s is without a hole too.", "r²SCAN": -2.84, "HSE06": -2.88, "PBEsol": -2.83}, {"member": "hydroxylated monoclinic HfO₂(-111), with 2.3 terminal OH and 2.3 bridging OH per nm²", "note": "1s of O in C2H3O2, bonded to C, and to Hf of the surface; counted from free AcOH's O bonded to C; its sort is unchecked against measurements", "r²SCAN": -0.96, "HSE06": -0.99, "PBEsol": -1.02}], "agreement": {"margin": 0.1, "all methods": {"on_each_member's_sign": {"agree": 6, "disagree": 0}, "on_each_pair's_order": {"agree": 15, "disagree": 0}}, "HSE06 against r²SCAN": {"on_each_member's_sign": {"agree": 6, "disagree": 0}, "on_each_pair's_order": {"agree": 15, "disagree": 0}, "mean_difference": -0.0483, "mean_absolute_difference_as_percent_of_the_mean_size": 2.3, "mean_absolute_difference_in_changes_between_members_as_percent_of_their_mean_size": 2.2}, "PBEsol against r²SCAN": {"on_each_member's_sign": {"agree": 6, "disagree": 0}, "on_each_pair's_order": {"agree": 15, "disagree": 0}, "mean_difference": -0.0317, "mean_absolute_difference_as_percent_of_the_mean_size": 1.6, "mean_absolute_difference_in_changes_between_members_as_percent_of_their_mean_size": 3.5}}}, {"quantity": "C 1s binding energy from the clean face's vacuum level, in eV", "methods_and_checks": ["Plane-wave PAW DFT in VASP 6.6.1, as the difference of total energies with and without a core hole, corrected on a surface for the hole's periodic images. Each functional takes the same structure, which r²SCAN+rVV10 in our DFT code relaxed, mostly from a learned potential's proposal. Each element's binding energies are tied to one measured line, so the functionals' agreement on their size shows little, and it's their changes between members that test them. The runs have a frozen core, and on our test molecules r²SCAN's 2p shifts of Al, Si, P and S were on average 6 to 7% larger than all-electron PySCF's, by up to 0.6 eV, and some metals' were off by as large a share or more. A small shift whose initial- and final-state parts nearly cancel can be off by a larger one. A member with unlike atoms of an element gives the sort that its note names. Unless the quantity names an element, that atom can be of another element from one member to the next, as the one that binds comes first. Outside metals each face has its own zero, its vacuum level, so a change of binding energy between faces includes that of their potentials, and spectra wouldn't show it as it stands. Members can differ in their site and coverage, and their own records have the known errors."], "members": [{"member": "hydroxylated wurtzite ZnO(0001), with 5.6 bridging OH per nm²", "note": "1s of C in C2H3O2, bonded to 2 O and C; its own record has a doubt. Its energy was slow to settle, probably as electrons drifted into a level that the hole pulls down, so every functional's value may include some or all of that transfer.", "r²SCAN": 291.84, "HSE06": 292.19, "PBEsol": 291.76}, {"member": "hydroxylated bixbyite Y₂O₃(111), with 3.1 bridging OH per nm²", "note": "1s of C in C2H3O2, bonded to 2 O and C; its own record has a doubt; its sort is unchecked against measurements. Its energy was slow to settle, probably as electrons drifted into a level that the hole pulls down, so every functional's value may include some or all of that transfer.", "r²SCAN": 292.72, "HSE06": 293.07, "PBEsol": 292.6}, {"member": "hydroxylated monoclinic ZrO₂(-111), with 4.5 bridging OH per nm²", "note": "1s of C in C2H3O2, bonded to 2 O and C; its own record has a doubt; its sort is unchecked against measurements. Its energy was slow to settle, probably as electrons drifted into a level that the hole pulls down, so every functional's value may include some or all of that transfer.", "r²SCAN": 293.46, "HSE06": 293.72, "PBEsol": 293.33}, {"member": "hydroxylated bixbyite In₂O₃(111), with 3.4 bridging OH per nm²", "note": "1s of C in C2H3O2, bonded to 2 O and C; its own record has a doubt. Its energy was slow to settle, probably as electrons drifted into a level that the hole pulls down, so every functional's value may include some or all of that transfer.", "r²SCAN": 293.05, "HSE06": 293.35, "PBEsol": 292.87}, {"member": "hydroxylated hexagonal La₂O₃(0001), with 10.0 OH per nm²", "note": "1s of C in C2H3O2, bonded to 2 O and C; its own record has a doubt; its sort is unchecked against measurements. Its energy was slow to settle, as La₂O₃'s is without a hole too.", "r²SCAN": 292.39, "HSE06": 292.63, "PBEsol": 292.31}, {"member": "hydroxylated monoclinic HfO₂(-111), with 2.3 terminal OH and 2.3 bridging OH per nm²", "note": "1s of C in C2H3O2, bonded to 2 O and C; its own record has a doubt; its sort is unchecked against measurements. Its energy was slow to settle, probably as electrons drifted into a level that the hole pulls down, so every functional's value may include some or all of that transfer.", "r²SCAN": 293.95, "HSE06": 294.27, "PBEsol": 293.76}], "agreement": {"margin": 0.1, "all methods": {"on_each_member's_sign": {"agree": 6, "disagree": 0}, "on_each_pair's_order": {"agree": 15, "disagree": 0}}, "HSE06 against r²SCAN": {"on_each_member's_sign": {"agree": 6, "disagree": 0}, "on_each_pair's_order": {"agree": 15, "disagree": 0}, "mean_difference": 0.303, "mean_absolute_difference_as_percent_of_the_mean_size": 0.1, "mean_absolute_difference_in_changes_between_members_as_percent_of_their_mean_size": 6.0}, "PBEsol against r²SCAN": {"on_each_member's_sign": {"agree": 6, "disagree": 0}, "on_each_pair's_order": {"agree": 15, "disagree": 0}, "mean_difference": -0.13, "mean_absolute_difference_as_percent_of_the_mean_size": 0.0, "mean_absolute_difference_in_changes_between_members_as_percent_of_their_mean_size": 6.1}}}, {"quantity": "shift from free AcOH's C bonded to 2 O and C, in eV", "methods_and_checks": ["Plane-wave PAW DFT in VASP 6.6.1, as the difference of total energies with and without a core hole, corrected on a surface for the hole's periodic images. Each functional takes the same structure, which r²SCAN+rVV10 in our DFT code relaxed, mostly from a learned potential's proposal. Each element's binding energies are tied to one measured line, so the functionals' agreement on their size shows little, and it's their changes between members that test them. The runs have a frozen core, and on our test molecules r²SCAN's 2p shifts of Al, Si, P and S were on average 6 to 7% larger than all-electron PySCF's, by up to 0.6 eV, and some metals' were off by as large a share or more. A small shift whose initial- and final-state parts nearly cancel can be off by a larger one. A member with unlike atoms of an element gives the sort that its note names. Unless the quantity names an element, that atom can be of another element from one member to the next, as the one that binds comes first. Outside metals each face has its own zero, its vacuum level, so a change of binding energy between faces includes that of their potentials, and spectra wouldn't show it as it stands. Members can differ in their site and coverage, and their own records have the known errors."], "members": [{"member": "hydroxylated wurtzite ZnO(0001), with 5.6 bridging OH per nm²", "note": "1s of C in C2H3O2, bonded to 2 O and C; counted from free AcOH's C bonded to 2 O and C; its own record has a doubt. Its energy was slow to settle, probably as electrons drifted into a level that the hole pulls down, so every functional's value may include some or all of that transfer.", "r²SCAN": -3.41, "HSE06": -3.29, "PBEsol": -3.41}, {"member": "hydroxylated bixbyite Y₂O₃(111), with 3.1 bridging OH per nm²", "note": "1s of C in C2H3O2, bonded to 2 O and C; counted from free AcOH's C bonded to 2 O and C; its own record has a doubt; its sort is unchecked against measurements. Its energy was slow to settle, probably as electrons drifted into a level that the hole pulls down, so every functional's value may include some or all of that transfer.", "r²SCAN": -2.54, "HSE06": -2.4, "PBEsol": -2.57}, {"member": "hydroxylated monoclinic ZrO₂(-111), with 4.5 bridging OH per nm²", "note": "1s of C in C2H3O2, bonded to 2 O and C; counted from free AcOH's C bonded to 2 O and C; its own record has a doubt; its sort is unchecked against measurements. Its energy was slow to settle, probably as electrons drifted into a level that the hole pulls down, so every functional's value may include some or all of that transfer.", "r²SCAN": -1.8, "HSE06": -1.76, "PBEsol": -1.84}, {"member": "hydroxylated bixbyite In₂O₃(111), with 3.4 bridging OH per nm²", "note": "1s of C in C2H3O2, bonded to 2 O and C; counted from free AcOH's C bonded to 2 O and C; its own record has a doubt. Its energy was slow to settle, probably as electrons drifted into a level that the hole pulls down, so every functional's value may include some or all of that transfer.", "r²SCAN": -2.21, "HSE06": -2.13, "PBEsol": -2.29}, {"member": "hydroxylated hexagonal La₂O₃(0001), with 10.0 OH per nm²", "note": "1s of C in C2H3O2, bonded to 2 O and C; counted from free AcOH's C bonded to 2 O and C; its own record has a doubt; its sort is unchecked against measurements. Its energy was slow to settle, as La₂O₃'s is without a hole too.", "r²SCAN": -2.87, "HSE06": -2.84, "PBEsol": -2.86}, {"member": "hydroxylated monoclinic HfO₂(-111), with 2.3 terminal OH and 2.3 bridging OH per nm²", "note": "1s of C in C2H3O2, bonded to 2 O and C; counted from free AcOH's C bonded to 2 O and C; its own record has a doubt; its sort is unchecked against measurements. Its energy was slow to settle, probably as electrons drifted into a level that the hole pulls down, so every functional's value may include some or all of that transfer.", "r²SCAN": -1.31, "HSE06": -1.21, "PBEsol": -1.4}], "agreement": {"margin": 0.1, "all methods": {"on_each_member's_sign": {"agree": 6, "disagree": 0}, "on_each_pair's_order": {"agree": 15, "disagree": 0}}, "HSE06 against r²SCAN": {"on_each_member's_sign": {"agree": 6, "disagree": 0}, "on_each_pair's_order": {"agree": 15, "disagree": 0}, "mean_difference": 0.085, "mean_absolute_difference_as_percent_of_the_mean_size": 3.6, "mean_absolute_difference_in_changes_between_members_as_percent_of_their_mean_size": 5.8}, "PBEsol against r²SCAN": {"on_each_member's_sign": {"agree": 6, "disagree": 0}, "on_each_pair's_order": {"agree": 15, "disagree": 0}, "mean_difference": -0.0383, "mean_absolute_difference_as_percent_of_the_mean_size": 1.8, "mean_absolute_difference_in_changes_between_members_as_percent_of_their_mean_size": 5.3}}}, {"quantity": "shift from free AcOH's C bonded to 3 H and C, in eV", "methods_and_checks": ["Plane-wave PAW DFT in VASP 6.6.1, as the difference of total energies with and without a core hole, corrected on a surface for the hole's periodic images. Each functional takes the same structure, which r²SCAN+rVV10 in our DFT code relaxed, mostly from a learned potential's proposal. Each element's binding energies are tied to one measured line, so the functionals' agreement on their size shows little, and it's their changes between members that test them. The runs have a frozen core, and on our test molecules r²SCAN's 2p shifts of Al, Si, P and S were on average 6 to 7% larger than all-electron PySCF's, by up to 0.6 eV, and some metals' were off by as large a share or more. A small shift whose initial- and final-state parts nearly cancel can be off by a larger one. A member with unlike atoms of an element gives the sort that its note names. Unless the quantity names an element, that atom can be of another element from one member to the next, as the one that binds comes first. Outside metals each face has its own zero, its vacuum level, so a change of binding energy between faces includes that of their potentials, and spectra wouldn't show it as it stands. Members can differ in their site and coverage, and their own records have the known errors."], "members": [{"member": "hydroxylated wurtzite ZnO(0001), with 5.6 bridging OH per nm²", "note": "1s of C in C2H3O2, bonded to 3 H and C; counted from free AcOH's C bonded to 3 H and C; its own record has a doubt", "r²SCAN": -2.54, "HSE06": -2.52, "PBEsol": -2.56}, {"member": "hydroxylated bixbyite Y₂O₃(111), with 3.1 bridging OH per nm²", "note": "1s of C in C2H3O2, bonded to 3 H and C; counted from free AcOH's C bonded to 3 H and C; its sort is unchecked against measurements", "r²SCAN": -1.64, "HSE06": -1.62, "PBEsol": -1.66}, {"member": "hydroxylated monoclinic ZrO₂(-111), with 4.5 bridging OH per nm²", "note": "1s of C in C2H3O2, bonded to 3 H and C; counted from free AcOH's C bonded to 3 H and C; its sort is unchecked against measurements", "r²SCAN": -1.48, "HSE06": -1.47, "PBEsol": -1.53}, {"member": "hydroxylated bixbyite In₂O₃(111), with 3.4 bridging OH per nm²", "note": "1s of C in C2H3O2, bonded to 3 H and C; counted from free AcOH's C bonded to 3 H and C", "r²SCAN": -1.57, "HSE06": -1.56, "PBEsol": -1.6}, {"member": "hydroxylated hexagonal La₂O₃(0001), with 10.0 OH per nm²", "note": "1s of C in C2H3O2, bonded to 3 H and C; counted from free AcOH's C bonded to 3 H and C; its own record has a doubt; its sort is unchecked against measurements. Its energy was slow to settle, as La₂O₃'s is without a hole too.", "r²SCAN": -2.16, "HSE06": -2.13, "PBEsol": -2.18}, {"member": "hydroxylated monoclinic HfO₂(-111), with 2.3 terminal OH and 2.3 bridging OH per nm²", "note": "1s of C in C2H3O2, bonded to 3 H and C; counted from free AcOH's C bonded to 3 H and C; its sort is unchecked against measurements", "r²SCAN": -0.86, "HSE06": -0.83, "PBEsol": -0.91}], "agreement": {"margin": 0.1, "all methods": {"on_each_member's_sign": {"agree": 6, "disagree": 0}, "on_each_pair's_order": {"agree": 13, "disagree": 0, "too_close_to_tell": 2}}, "HSE06 against r²SCAN": {"on_each_member's_sign": {"agree": 6, "disagree": 0}, "on_each_pair's_order": {"agree": 13, "disagree": 0, "too_close_to_tell": 2}, "mean_difference": 0.02, "mean_absolute_difference_as_percent_of_the_mean_size": 1.2, "mean_absolute_difference_in_changes_between_members_as_percent_of_their_mean_size": 1.5}, "PBEsol against r²SCAN": {"on_each_member's_sign": {"agree": 6, "disagree": 0}, "on_each_pair's_order": {"agree": 13, "disagree": 0, "too_close_to_tell": 2}, "mean_difference": -0.0317, "mean_absolute_difference_as_percent_of_the_mean_size": 1.9, "mean_absolute_difference_in_changes_between_members_as_percent_of_their_mean_size": 2.4}}}, {"quantity": "shift from the substrate's own line, of a surface atom that the species has changed, in eV", "methods_and_checks": ["Plane-wave PAW DFT in VASP 6.6.1, as the difference of total energies with and without a core hole, corrected on a surface for the hole's periodic images. Each functional takes the same structure, which r²SCAN+rVV10 in our DFT code relaxed, mostly from a learned potential's proposal. Each element's binding energies are tied to one measured line, so the functionals' agreement on their size shows little, and it's their changes between members that test them. The runs have a frozen core, and on our test molecules r²SCAN's 2p shifts of Al, Si, P and S were on average 6 to 7% larger than all-electron PySCF's, by up to 0.6 eV, and some metals' were off by as large a share or more. A small shift whose initial- and final-state parts nearly cancel can be off by a larger one. A member with unlike atoms of an element gives the sort that its note names. Unless the quantity names an element, that atom can be of another element from one member to the next, as the one that binds comes first. Outside metals each face has its own zero, its vacuum level, so a change of binding energy between faces includes that of their potentials, and spectra wouldn't show it as it stands. Members can differ in their site and coverage, and their own records have the known errors."], "members": [{"member": "hydroxylated wurtzite ZnO(0001), with 5.6 bridging OH per nm²", "note": "2p3/2 of surface Zn bonded to 3 O, and to O of the species; its own record has a doubt. Its polar slab has a field that, by a PBEsol test of one ending, lowers the top's lines against the substrate's own by roughly 0.2 eV, which can be most of a shift.", "r²SCAN": 0.12, "HSE06": 0.17, "PBEsol": 0.1}, {"member": "hydroxylated bixbyite Y₂O₃(111), with 3.1 bridging OH per nm²", "note": "3d5/2 of surface Y bonded to 5 O, and to O of the species; its sort is unchecked against measurements", "r²SCAN": 0.57, "HSE06": 0.61, "PBEsol": 0.52}, {"member": "hydroxylated monoclinic ZrO₂(-111), with 4.5 bridging OH per nm²", "note": "3d5/2 of surface Zr bonded to 6 O, and to O of the species; its sort is unchecked against measurements", "r²SCAN": 0.14, "HSE06": 0.16, "PBEsol": 0.14}, {"member": "hydroxylated bixbyite In₂O₃(111), with 3.4 bridging OH per nm²", "note": "3d5/2 of surface In bonded to 5 O, and to O of the species", "r²SCAN": 0.35, "HSE06": 0.35, "PBEsol": 0.32}, {"member": "hydroxylated hexagonal La₂O₃(0001), with 10.0 OH per nm²", "note": "1s of surface O bonded to 2 H and 2 La; its own record has a doubt; its sort is unchecked against measurements. Its energy was slow to settle, as La₂O₃'s is without a hole too.", "r²SCAN": 4.04, "HSE06": 4.11, "PBEsol": 3.67}, {"member": "hydroxylated monoclinic HfO₂(-111), with 2.3 terminal OH and 2.3 bridging OH per nm²", "note": "4f7/2 of surface Hf bonded to 6 O, and to O of the species; its sort is unchecked against measurements", "r²SCAN": 0.12, "HSE06": 0.14, "PBEsol": 0.12}], "agreement": {"margin": 0.1, "all methods": {"on_each_member's_sign": {"agree": 5, "disagree": 0, "too_close_to_tell": 1}, "on_each_pair's_order": {"agree": 12, "disagree": 0, "too_close_to_tell": 3}}, "HSE06 against r²SCAN": {"on_each_member's_sign": {"agree": 6, "disagree": 0}, "on_each_pair's_order": {"agree": 12, "disagree": 0, "too_close_to_tell": 3}, "mean_difference": 0.0333, "mean_absolute_difference_as_percent_of_the_mean_size": 3.7, "mean_absolute_difference_in_changes_between_members_as_percent_of_their_mean_size": 2.2}, "PBEsol against r²SCAN": {"on_each_member's_sign": {"agree": 5, "disagree": 0, "too_close_to_tell": 1}, "on_each_pair's_order": {"agree": 12, "disagree": 0, "too_close_to_tell": 3}, "mean_difference": -0.0783, "mean_absolute_difference_as_percent_of_the_mean_size": 8.8, "mean_absolute_difference_in_changes_between_members_as_percent_of_their_mean_size": 9.5}}}]}